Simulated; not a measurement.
{"formula": "ZnSnP4O12", "space_group": "C2/c", "property": "refractive index and optical absorption", "method": {"name": "r²SCAN by independent particles, moved to HSE06's gap, without excitons, local fields, phonons or spin–orbit coupling", "program": "dft", "known_error": "In our tests on 54 crystals with direct gaps over 1.2 eV, it missed the refractive index measured below the gap by 3% on average, while Abbe numbers were about a quarter too high, and absorption near the edge was often only half the measured."}, "notes": ["Coordinates of k are in the reciprocal axes of the conventional cell.", "The remaining notes are on the crystal's structure and ground state.", "The gap in r²SCAN is typically 20 to 30% too narrow, by our tests."], "caution": "Some of these results are doubtful; see the notes after them.", "values": {"refractive_index_at_long_wavelengths": 1.69, "electronic_permittivity": 2.87, "refractive_index_at_589_nm": 1.72, "refractive_index_at_589_nm_by_polarisation": {"at 57° from a": 1.7, "along b": 1.7, "at 27° from c": 1.75}, "birefringence_at_long_wavelengths": 0.047, "birefringence_at_589_nm": 0.052, "abbe_number": 39, "onset_of_direct_absorption_at_1_per_μm_eV": 5.36, "onset_above_band_gap_eV": 0.1, "onset_of_direct_absorption_at_10_per_μm_eV": 5.41, "direct_absorption_at_589_nm_per_μm": 0, "efficiency_of_an_ideal_solar_cell_0.5_μm_thick_by_direct_absorption_percent": 0.0}, "structure": {"cell": {"a": 12.446, "b": 8.534, "c": 10.664, "beta": 119.88}, "sites": [["Zn", "4e", 0, 0.5152, 0.25], ["Sn", "4c", 0.25, 0.25, 0], ["P", "8f", 0.0089, 0.2466, 0.4845], ["P", "8f", 0.1879, 0.003, 0.6822], ["O", "8f", 0.0221, 0.2941, 0.9013], ["O", "8f", 0.047, 0.3664, 0.4145], ["O", "8f", 0.1102, 0.1579, 0.1408], ["O", "8f", 0.1098, 0.1097, 0.5422], ["O", "8f", 0.1935, 0.4643, 0.8154], ["O", "8f", 0.1912, 0.0677, 0.8121]], "relaxed_in": "r²SCAN", "starting_structure": "a calculated one from the Materials Project"}, "ground_state": {"method": "r²SCAN", "program": "dft", "energy_above_hull_meV_per_atom": 82, "magnetic_order": "none"}, "notes_on_the_results": {"notes": ["Every transition is moved up by 0.82 eV, which makes the least direct gap 5.36 eV, as in HSE06. The band gap in HSE06 is 5.26 eV, and without phonons nothing is absorbed between the two.", "The transition across r²SCAN's least direct gap, at a point near k = (0.55, 0, −0.43), is weak: its Kane energy 2|p|²/m is 0.05 eV, as a mean over polarisations. The first transition at that point whose mean Kane energy is 1 eV or more lies 0.05 eV higher. But absorption is strong just above that gap, so the transition across the least direct gap doesn't describe the edge.", "The polarisations' onsets lie close together: their spread, from where one reaches 1 per μm to where all do, is 0.07 eV.", "Up to 12 eV, the mean ε₂, smoothed by 0.1 eV, has peaks of 2.6 at 5.8 eV, 1.7 at 6.6 eV, 2.1 at 8.7 eV and 3.3 at 10.7 eV.", "Spin–orbit coupling, which is left out, narrows the least direct gap by 0.07 eV, and may move the onsets by as much.", "The onsets share the error of HSE06's gap. In our tests on crystals other than halides to which it gave 4 to 6 eV, HSE06 missed 14 measured band gaps by 0.4 eV on average, nearly always too narrow, and 28 edges of absorption by as much, either way."]}, "run_times": {"this_property": ["HSE06 single point with band energies (36 atoms, 15 k-points, bands at 7 k-points): 49 s on 16 vCPUs (Intel Xeon).", "r²SCAN single point with independent-particle optics (36 atoms, 45 k-points, 224 bands, k·p interpolation between the k-points): 71 s on 16 vCPUs (Intel Xeon).", "r²SCAN single point with independent-particle optics (36 atoms, 45 k-points, 1 k-point for the optics, 67 empty bands): 14 s on 16 vCPUs (AMD EPYC).", "Together these used 36 vCPU-minutes."]}}